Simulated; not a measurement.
{"formula": "GaAlAs2", "space_group": "P-4m2", "property": "a dopant's or impurity's charge states, levels and formation energy", "of": {"defect": "Ta on Ga's site"}, "series": ["Guests on Ga's site in GaAlAs2 (P-4m2)", "Ta on Ga's site in different crystals"], "results": {"r²SCAN": {"method": {"name": "r²SCAN supercell at one k-point, searched from several starting structures in PBEsol, corrected for its size, and set against HSE06's band edges, with the energies of the states that are stable or nearly so from a larger supercell of 96 atoms at four k-points", "program": "VASP 6.6.1 for the supercells and the alignment of the band edges, and our DFT code for the host's permittivities, gap in HSE06 and competing phases, with our own scripts for the search, the relaxations and the size correction", "known_error": "As it's run here, against 33 measured levels of 4d and 5d metals on a site (21 in Si or Ge), this method was 0.18 eV off on average, or 14% of the gap (35% at worst), and mostly too high, where guessing mid-gap is 26% off. Any that it didn't find in the gap (5) count as at its edge. That passed our mark. The tests of the method as it's run here weren't blind: the calculation, and our rules for which values count, were refined after results on those cases had been seen, though nothing was fitted to them. Formation energies were checked only for 8 interstitial 3d metals in Si, and were 0.43 eV (16%) from measured ones on average, and mostly too low.", "formation_energies": "They are VASP's, all shifted by under 0.01 eV, which is our DFT code's difference from it on single points at a charge of 0, each with its own elements. That is because VASP's PAW files here are lighter."}, "values": {"host_band_gap_in_HSE06_eV": 1.85, "stable_charges": [2, 1, 0], "transition_levels": [{"charges": "+2/+1", "above_valence_band_eV": 0.34, "below_conduction_band_eV": 1.51}, {"charges": "+1/0", "above_valence_band_eV": 0.85, "below_conduction_band_eV": 1.0}], "formation_energy_with_fermi_level_at_valence_band_top_eV": {"+2": 1.53, "+1": 1.87, "0": 2.72, "-1": 4.77, "-2": 6.8}, "formation_energy_with_fermi_level_in_mid_gap_eV": 2.72, "growth_for_these_energies": {"favours_the_defect": "most", "chemical_potentials_from_elements_at_0_K_eV": {"Ta": -0.93, "Ga": -0.57}, "in_equilibrium_with": ["solid GaAs from the Materials Project", "solid TaAs from the Materials Project"]}, "unpaired_electrons": {"+2": 0, "+1": 1, "0": 2}, "capture_of_a_carrier": {"check_of_the_relaxation_energy": {"method": "r²SCAN in VASP, on its own structures, corrected for each cell's size", "in_the_first_supercell_at_one_k_point_eV": 0.12, "in_96_atoms_with_four_k_points_eV": 0.11}, "charge_before": 1, "captures": "electron", "zero_phonon_line_eV": 1.0, "relaxation_energy_eV": 0.12, "mean_phonon_energy_meV": 34, "huang_rhys_factor": 3.5, "classical_barrier_to_nonradiative_capture_eV": 1.61, "emission_peak_if_radiative_eV": 0.88, "emission_width_at_300_K_eV": 0.2}}, "bader_charges": {"method": "Bader's partition of r²SCAN's density in our DFT code, on VASP's structures and spins, in units of e. They are usually much smaller than formal charges.", "by_the_cell's_charge": {"+2": {"guest": 1.59, "atom_that_it_replaces": 0.79, "nearest_neighbours": [{"element": "As", "count": 4, "mean_charge": -1.42, "in_the_perfect_crystal": -1.45}]}, "+1": {"guest": 1.47, "atom_that_it_replaces": 0.79, "nearest_neighbours": [{"element": "As", "count": 4, "mean_charge": -1.48, "in_the_perfect_crystal": -1.45}]}, "0": {"guest": 1.29, "atom_that_it_replaces": 0.79, "nearest_neighbours": [{"element": "As", "count": 4, "mean_charge": -1.56, "in_the_perfect_crystal": -1.45}]}}}, "second_code": {"method": "Our DFT code repeated the stable states in r²SCAN as single points on VASP's structures and spins, with its own PAW files and its own energies of the elements. It then searched each for a lower electronic state, with the spin free and the atoms held. The structures, the band edges, any change in a larger supercell and any hydrogen-like estimate are taken from the first calculation, so those aren't checked.", "levels_above_valence_band": {"(+2/+1)": {"VASP_eV": 0.34, "dft_eV": 0.34, "difference_as_percent_of_the_gap": -0.2}, "(+1/0)": {"VASP_eV": 0.85, "dft_eV": 0.85, "difference_as_percent_of_the_gap": -0.1}}, "formation_energy_from_the_elements_in_mid_gap": {"VASP_eV": 2.36, "dft_eV": 2.36, "difference_as_percent": 0.0}, "search_by_charge": {"+2": "It found no state more than 0.05 eV lower.", "+1": "It found no state more than 0.05 eV lower.", "0": "It found no state more than 0.05 eV lower."}}, "g0w0": {"method": "Our DFT code ran G₀W₀ from r²SCAN, without spin–orbit coupling, on the host's own cell, with a k-mesh of 4×4×3, and on the defect's closed shells, with the supercell's 48 sites and one k-point. A closed shell's quasiparticle gives the level with the atoms held, and our own code corrects that for the cell's size, taking its charge as a point. VASP's energy of the relaxation that follows is added where an electron leaves, and subtracted where one arrives. A level that takes several electrons at once is the mean of its steps. These levels weren't converged in the cell's size or checked against measurements, and a d or f level can depend strongly on the functional from which G₀W₀ starts.", "host's_gap_eV": 2.04, "levels": {"(+2/+1)": {"r²SCAN's_level_as_percent_of_HSE06's_gap": 18, "G₀W₀'s_level_above_its_valence_band_eV": 0.49, "as_percent_of_its_gap": 24, "steps": [{"from_charge": 2, "to_charge": 1, "G₀W₀'s_level_with_the_atoms_held_eV": 0.54, "r²SCAN's_relaxation_energy_eV": 0.09, "change_in_a_larger_supercell_eV": 0.04}]}}}}, "HSE06": {"method": {"name": "HSE06 supercell at one k-point, with the atoms relaxed from where r²SCAN left them after a search in PBEsol, and corrected for its size, with r²SCAN's changes of energy in a larger supercell of 96 atoms at four k-points", "program": "Our DFT code, after the semilocal runs in VASP 6.6.1, with our own scripts for the search, the relaxations and the size correction", "known_error": "As it's run here, against 33 measured levels of 4d and 5d metals on a site (21 in Si or Ge), this method was 0.12 eV off on average, or 10% of the gap (32% at worst), and mostly too high, where guessing mid-gap is 26% off. Any that it didn't find in the gap (6) count as at its edge. That passed our mark. The tests of the method as it's run here weren't blind: the calculation, and our rules for which values count, were refined after results on those cases had been seen, though nothing was fitted to them."}, "values": {"host_band_gap_eV": 1.85, "stable_charges": [2, 1, 0], "transition_levels": [{"charges": "+2/+1", "above_valence_band_eV": 0.27, "below_conduction_band_eV": 1.58}, {"charges": "+1/0", "above_valence_band_eV": 0.83, "below_conduction_band_eV": 1.02}], "capture_of_a_carrier": {"check_of_the_relaxation_energy": {"method": "r²SCAN in VASP, on its own structures, corrected for each cell's size", "in_the_first_supercell_at_one_k_point_eV": 0.12, "in_96_atoms_with_four_k_points_eV": 0.11}, "charge_before": 1, "captures": "electron", "zero_phonon_line_eV": 1.02, "relaxation_energy_eV": 0.13, "mean_phonon_energy_meV": 34, "huang_rhys_factor": 3.8, "classical_barrier_to_nonradiative_capture_eV": 1.56, "emission_peak_if_radiative_eV": 0.89, "emission_width_at_300_K_eV": 0.2}}}, "DD-RSH-CAM": {"method": {"name": "DD-RSH-CAM supercell at one k-point, with the atoms relaxed from where r²SCAN left them after a search in PBEsol, and corrected for its size, with r²SCAN's changes of energy in a larger supercell of 96 atoms at four k-points", "program": "Our DFT code, after the semilocal runs in VASP 6.6.1, with our own scripts for the search, the relaxations and the size correction", "known_error": "As it's run here, against 31 measured levels of 4d and 5d metals on a site (21 in Si or Ge), this method was 0.17 eV off on average, or 13% of the gap (32% at worst), and mostly too high, where guessing mid-gap is 25% off. Any that it didn't find in the gap (6) count as at its edge. That passed our mark. It gave no value for 2 more. The tests of the method as it's run here weren't blind: the calculation, and our rules for which values count, were refined after results on those cases had been seen, though nothing was fitted to them."}, "values": {"host_band_gap_eV": 2.01, "stable_charges": [2, 1, 0], "transition_levels": [{"charges": "+2/+1", "above_valence_band_eV": 0.3, "below_conduction_band_eV": 1.71}, {"charges": "+1/0", "above_valence_band_eV": 0.82, "below_conduction_band_eV": 1.19}], "capture_of_a_carrier": {"check_of_the_relaxation_energy": {"method": "r²SCAN in VASP, on its own structures, corrected for each cell's size", "in_the_first_supercell_at_one_k_point_eV": 0.12, "in_96_atoms_with_four_k_points_eV": 0.11}, "charge_before": 1, "captures": "electron", "zero_phonon_line_eV": 1.19, "relaxation_energy_eV": 0.13, "mean_phonon_energy_meV": 33, "huang_rhys_factor": 4.0, "classical_barrier_to_nonradiative_capture_eV": 2.08, "emission_peak_if_radiative_eV": 1.05, "emission_width_at_300_K_eV": 0.21}}}}, "agreement": "The functionals r²SCAN, HSE06 and DD-RSH-CAM agree that this defect can turn positive (a donor level), and that it is stable at a charge of +2, +1 and 0. A level counts here however deep it is, and needn't dope the crystal. Of the levels that can be compared, (+1/0) differs most: r²SCAN, HSE06 and DD-RSH-CAM put it 46%, 45% and 41% of the way up their gaps, and differ by 5% of the gap. These results aren't independent: the hybrids start from r²SCAN's structures and spins, or from each other's, and try no other charge, and r²SCAN takes HSE06's band edges.", "formation_energy_from_the_elements_in_mid_gap": {"about": "The guest comes from its element at 0 K, and any atom that it replaces returns to its own, so no compound limits their chemical potentials. The Fermi level is in the middle of HSE06's gap, and each method has its own lowest charge there. The elements have r²SCAN's structures and magnetic orders in each method, but for weak moments and moves worth under 0.05 eV, and any change that r²SCAN found in a larger supercell is added in each. Unless it's noted otherwise, the r²SCAN and rev-vdW-DF2 values are VASP's, shifted by our DFT code's difference from it on single points in r²SCAN. The HSE06 value comes from the same code and supercells as its levels, with no dispersion forces. The rev-vdW-DF2 value comes from single points in VASP on r²SCAN's structures and spins, at each charge within 0.5 eV of the lowest in r²SCAN. HSE06's and rev-vdW-DF2's formation energies haven't been checked against measurements. The charge in mid-gap is 0 in r²SCAN, 0 in HSE06, +1 in rev-vdW-DF2. HSE06's value rests on elemental Ta, and a hybrid is poorly suited to a metal with partly filled d bands.", "r²SCAN": {"program": "VASP, shifted towards our DFT code", "charge": 0, "energy_eV": 2.36}, "HSE06": {"program": "our DFT code", "charge": 0, "energy_eV": 2.44, "by_charge_with_fermi_level_at_valence_band_top_eV": {"+2": 1.35, "+1": 1.61, "0": 2.44}}, "rev-vdW-DF2": {"program": "VASP, shifted towards our DFT code", "charge": 1, "energy_eV": 2.64}, "agreement": {"on_the_sign": "they agree", "spread_eV": 0.28, "spread_as_percent_of_the_mean_size": 11}}, "explaining_quantities": {"about": "These are for the first supercell, and the charges that came out stable, except those whose energy is only an estimate. Each functional relaxes from the last one's structure, and stops once it's predicted to gain under 8 meV more (16 in r²SCAN, after its first step), so distances may be a few hundredths of an Å off its own minimum, or still the last one's. One k-point can split bonds that should be equal, by as much as 6% for a soft centre in a narrow gap, and so a splitting of that size doesn't show a real distortion. A guest's move off its site may be false too. Orbitals are Kohn–Sham ones at the supercell's one k-point, which misses the band edges, and count from that functional's own valence-band top with no correction for the cell's charge, so they aren't transition levels. The nearest atoms needn't all be bonded.", "host_band_edges_on_r²SCAN's_structure_with_the_mean_potentials_aligned": {"r²SCAN": {"valence_band_top_eV": 0.0, "conduction_band_bottom_eV": 1.45}, "HSE06": {"valence_band_top_eV": -0.2, "conduction_band_bottom_eV": 1.65}}, "host_static_permittivity_in_r²SCAN_principal_values": [11.8, 11.8, 11.8], "r²SCAN": {"moments_and_shares": "within VASP's atomic spheres", "nearest_atoms_of_the_replaced_atom_Å": {"As": [2.46, 2.46, 2.46, 2.46]}, "by_charge": {"+2": {"nearest_atoms_Å": {"As": [2.49, 2.49, 2.49, 2.49]}, "guest_off_its_site_Å": 0.03, "largest_move_of_a_host_atom_Å": 0.12, "the_cell's_moment_μB": 0, "highest_filled_orbital": {"eV": -0.35, "percent_on_the_guest": 3}, "lowest_empty_orbital": {"eV": 0.64, "percent_on_the_guest": 68}}, "+1": {"nearest_atoms_Å": {"As": [2.51, 2.51, 2.51, 2.52]}, "guest_off_its_site_Å": 0.02, "largest_move_of_a_host_atom_Å": 0.08, "the_cell's_moment_μB": 1, "moment_on_the_guest_μB": 0.63, "highest_filled_orbital": {"eV": 0.35, "percent_on_the_guest": 67}, "lowest_empty_orbital": {"eV": 0.9, "percent_on_the_guest": 75}}, "0": {"nearest_atoms_Å": {"As": [2.54, 2.54, 2.54, 2.54]}, "guest_off_its_site_Å": 0.02, "largest_move_of_a_host_atom_Å": 0.09, "the_cell's_moment_μB": 2, "moment_on_the_guest_μB": 1.19, "highest_filled_orbital": {"eV": 0.72, "percent_on_the_guest": 74}, "lowest_empty_orbital": {"eV": 1.77, "percent_on_the_guest": 44}}}}, "HSE06": {"moments_and_shares": "Hirshfeld's and Voronoi's, in our DFT code", "nearest_atoms_of_the_replaced_atom_Å": {"As": [2.46, 2.46, 2.46, 2.46]}, "by_charge": {"+2": {"nearest_atoms_Å": {"As": [2.47, 2.47, 2.47, 2.48]}, "guest_off_its_site_Å": 0.04, "largest_move_of_a_host_atom_Å": 0.12, "the_cell's_moment_μB": 0, "highest_filled_orbital": {"eV": -0.4, "percent_on_the_guest": 2}, "lowest_empty_orbital": {"eV": 1.05, "percent_on_the_guest": 49}}, "+1": {"nearest_atoms_Å": {"As": [2.5, 2.5, 2.5, 2.5]}, "guest_off_its_site_Å": 0.01, "largest_move_of_a_host_atom_Å": 0.07, "the_cell's_moment_μB": 1, "moment_on_the_guest_μB": 0.74, "highest_filled_orbital": {"eV": 0.22, "percent_on_the_guest": 48}, "lowest_empty_orbital": {"eV": 1.37, "percent_on_the_guest": 53}}, "0": {"nearest_atoms_Å": {"As": [2.52, 2.52, 2.52, 2.53]}, "guest_off_its_site_Å": 0.01, "largest_move_of_a_host_atom_Å": 0.07, "the_cell's_moment_μB": 2, "moment_on_the_guest_μB": 1.42, "highest_filled_orbital": {"eV": 0.62, "percent_on_the_guest": 54}, "lowest_empty_orbital": {"eV": 2.11, "percent_on_the_guest": 26}}}}, "DD-RSH-CAM": {"moments_and_shares": "Hirshfeld's and Voronoi's, in our DFT code", "nearest_atoms_of_the_replaced_atom_Å": {"As": [2.46, 2.46, 2.47, 2.47]}, "by_charge": {"+2": {"nearest_atoms_Å": {"As": [2.46, 2.47, 2.47, 2.47]}, "guest_off_its_site_Å": 0.04, "largest_move_of_a_host_atom_Å": 0.11, "the_cell's_moment_μB": 0, "highest_filled_orbital": {"eV": -0.39, "percent_on_the_guest": 2}, "lowest_empty_orbital": {"eV": 1.16, "percent_on_the_guest": 48}}, "+1": {"nearest_atoms_Å": {"As": [2.49, 2.49, 2.49, 2.49]}, "guest_off_its_site_Å": 0.02, "largest_move_of_a_host_atom_Å": 0.07, "the_cell's_moment_μB": 1, "moment_on_the_guest_μB": 0.75, "highest_filled_orbital": {"eV": 0.18, "percent_on_the_guest": 47}, "lowest_empty_orbital": {"eV": 1.44, "percent_on_the_guest": 51}}, "0": {"nearest_atoms_Å": {"As": [2.51, 2.52, 2.52, 2.52]}, "guest_off_its_site_Å": 0.02, "largest_move_of_a_host_atom_Å": 0.06, "the_cell's_moment_μB": 2, "moment_on_the_guest_μB": 1.42, "highest_filled_orbital": {"eV": 0.54, "percent_on_the_guest": 53}, "lowest_empty_orbital": {"eV": 2.19, "percent_on_the_guest": 25}}}}}, "structure": {"host": {"relaxed_in": "r²SCAN", "relaxed_by": "our DFT code", "cell": {"a": 4.014, "c": 5.669}, "sites": [["Ga", "1a", 0, 0, 0], ["Al", "1c", 0.5, 0.5, 0.5], ["As", "2g", 0, 0.5, 0.2507]], "starting_structure": "an ordered model of a disordered alloy, made by putting other elements into a structure from the Materials Project or the Crystallography Open Database and relaxing it with the learned potential PET-OMat"}, "defect_in_r²SCAN": {"supercell_vectors_Å": [[-4.014, -8.028, -5.669], [4.014, -8.028, 5.669], [-8.028, 4.014, 5.669]], "the_16_nearest_atoms_from_the_guest_by_charge_Å": {"+2": [["As", 2.02, -0.01, -1.44], ["As", 0.0, -2.06, 1.39], ["As", -2.03, 0.0, -1.44], ["As", 0.0, 2.07, 1.39], ["Al", 2.06, 1.99, 2.83], ["Al", -2.05, 1.99, 2.84], ["Al", 2.06, -2.0, 2.83], ["Al", -2.06, -2.02, 2.84], ["Al", -1.99, 2.05, -2.9], ["Al", -1.99, -2.05, -2.9], ["Al", 2.01, 2.04, -2.9], ["Al", 2.0, -2.06, -2.89], ["Ga", 4.09, -0.02, 0.04], ["Ga", -4.09, -0.01, 0.03], ["Ga", 0.02, 4.09, -0.1], ["Ga", 0.02, -4.1, -0.1]], "+1": [["As", 0.01, -2.08, 1.4], ["As", 0.01, 2.08, 1.41], ["As", 2.07, -0.01, -1.42], ["As", -2.07, 0.0, -1.43], ["Al", 2.04, 2.0, 2.83], ["Al", 2.04, -2.01, 2.83], ["Al", -2.02, 2.01, 2.85], ["Al", -2.03, -2.01, 2.84], ["Al", -2.0, -2.03, -2.88], ["Al", 2.01, -2.04, -2.86], ["Al", -2.0, 2.03, -2.88], ["Al", 2.02, 2.03, -2.87], ["Ga", 0.01, 4.07, -0.06], ["Ga", -4.08, 0.0, 0.02], ["Ga", 0.01, -4.08, -0.06], ["Ga", 4.09, 0.0, 0.03]], "0": [["As", 0.01, 2.08, 1.46], ["As", 0.0, -2.08, 1.46], ["As", -2.06, -0.01, -1.48], ["As", 2.07, 0.0, -1.48], ["Al", -2.02, 2.02, 2.85], ["Al", 2.03, -2.02, 2.84], ["Ga", 0.0, 4.04, -0.03], ["Al", 2.03, 2.03, 2.84], ["Ga", 0.01, -4.04, -0.02], ["Al", -2.02, -2.03, 2.85], ["Ga", -4.04, -0.01, -0.01], ["Ga", 4.05, 0.0, -0.01], ["Al", -2.02, 2.02, -2.88], ["Al", -2.01, -2.03, -2.88], ["Al", 2.02, -2.03, -2.87], ["Al", 2.03, 2.02, -2.88]]}}}, "notes": {"on all the methods": ["Charges from +2 to −4 were calculated, in a supercell of 48 atoms whose images lie 10.6 Å apart. There, at one mean-value k-point, away from Γ, VASP relaxed 59 defect structures with PBEsol, and then, with r²SCAN, the best at each charge that the defect held. A relaxation stops, often at its first step in the second functional, once it is predicted to gain under 4 meV more in the first or 8 meV in the second (16 after its first step), and that gain is counted. One that runs out of steps may have up to 50 meV left. The size correction (after Kumagai and Oba) uses a static permittivity of 11.8. Of the structures in PBEsol, 16 began from random distortions, at charges of +2, +1, 0 and −1. Where PBEsol left other forms near the best there, the lowest few were relaxed in r²SCAN too. Last, three in PBEsol began from the best structure of a nearby charge, which led to a lower state at a charge of −2. That stage, with its finds carried to nearby charges, lowered the first supercell's own state by 0.56 eV at −2.", "Only the nearest neighbours are listed, so longer bonds may be left out.", "Every value leaves out spin–orbit coupling, which in r²SCAN narrows the host's gap by 0.10 eV (7%). It is strong in the 5d shell of Ta, so any level or spin that involves that shell is less sure.", "The host was relaxed with its symmetry kept. On a coarser k-mesh that both codes took, VASP's gap with the supercell's PAW files differs from our DFT code's in HSE06 by −0.003 eV (−0.2%), and in DD-RSH-CAM by −0.003 eV (−0.2%).", "DD-RSH-CAM's share of exact exchange comes from the electronic permittivity in r²SCAN, and wasn't made self-consistent. Fitted to the screening in the random-phase approximation on r²SCAN's bands, its inverse range is 1.20 Å⁻¹.", "The search can still miss a lower structure. In 91 settled defects of a random sample, twelve further random starting structures at each charge that they held lowered the least energy at some Fermi level by over 0.1 eV in 11, in r²SCAN's first supercell. The median of those falls was 0.4 eV (17% of the gap), and the largest 1.9 eV. Counting unstable charges too, 27 of 424 states fell by over 0.1 eV. This record's values include no such further random structures.", "To scale any error here, 0.1 eV is 5.4% of this crystal's gap in HSE06. The tests and other runs of ours that the methods' notes cite mostly used earlier builds of the programs."], "on r²SCAN": ["Aligned by the mean electrostatic potential, HSE06's valence-band top lies 0.20 eV below r²SCAN's, and its conduction-band bottom 0.19 eV above r²SCAN's, whose gap is 1.45 eV with the supercell's settings. Unless it is said below, a deep level stays put while those edges move, so its depth changes by that edge's shift.", "With r²SCAN, VASP also relaxed the states that are stable or nearly so in a larger supercell, of 96 atoms whose images lie 13.9 Å apart, and corrected them likewise. That changed their energies by +0.07 eV at +2, +0.11 eV at +1 and +0.09 eV at 0. In that cell they and the perfect crystal were last relaxed with four k-points in place of one, which by itself changed their energies by up to 0.08 eV. One more state was run in that cell, but at a charge of −1, a carrier that was held in the first cell didn't stay localised there by our test, which can be too strict, so its energy is less sure. The results include those changes, while the structures and the relaxation that follows a capture are the first cell's. Any other charge takes the change of the nearest one that was repeated. Counting from the valence-band top, the first cell alone gave (+2/+1) at 0.30 eV; (+1/0) at 0.86 eV.", "No negative state was found to be stable in the gap (though the crossing (0/−1) lies only 0.20 eV inside the conduction band).", "At a charge of +2, it has 4 As at 2.49 Å, where Ga had 4 As at 2.46 Å. At a charge of +1, with one unpaired electron and 78% of the atoms' spin on one Ta, it has 4 As at 2.51 Å, where Ga had 4 As at 2.46 Å. At a charge of 0, with two unpaired electrons and 81% of the atoms' spin on one Ta, it has 4 As at 2.54 Å, where Ga had 4 As at 2.46 Å.", "These energies put the crystal 4 meV per atom above its competing phases of other formulas, which is within the functional's error, so it is taken as level with them, which narrows the chemical potentials' range or fixes them.", "At a charge of +1 the defect can capture an electron from the conduction-band bottom, which frees 1.00 eV. The atoms then move, by 1.5 amu^½ Å in mass-weighted distance, and give 0.12 eV to phonons, so the emission peaks at 0.88 eV. Of that relaxation, 0.04 eV is the correction for the cell's size, mostly for the ions' polarisation beyond it. The motion and its forces are only those within the cell. By the forces that set off that motion, the phonons' mean energy is 34 meV, and so the Huang–Rhys factor is 3.5. That makes the band 0.15 eV wide at half its height in the cold, and 0.20 eV at 300 K. The two states' parabolas cross 1.6 eV up, which is the classical barrier to capture without light. Any error in HSE06's gap passes into these energies. Stiff modes rule the phonons' mean energy, so the Huang–Rhys factor is a lower bound. This isn't the light of a transition within Ta's own d or f shells, which wasn't calculated. In our tests of an earlier version of this method in GaN, emission peaks were 0.15 to 0.9 eV too low, or 4 to 26% of its gap.", "Where Ta has a partly filled d or f shell, its levels are less sure, since r²SCAN misplaces such a shell.", "With the Fermi level at the valence-band top, the formation energy is 9.39 eV at a charge of −3 and 12.15 eV at −4. By these runs those charges are never stable, and in a larger cell the defect may not keep them.", "The chemical potentials rest on energies at 0 K in r²SCAN, by our DFT code, of the elements, the host and any competing phases, each relaxed within its symmetry and searched for lower magnetic states in small cells. Those phases were picked from lists of known and predicted crystals by earlier calculations and learned potentials' estimates, so one may have been missed. Unmeasured cells that seem to be only the host with a little of the guest weren't counted.", "The formation energy depends only on the difference between the two chemical potentials, and other pairs may give the same."], "on HSE06": ["Our DFT code then relaxed the perfect cell and nine of the defect's structures in HSE06, on the same lattice. The perfect cell's atoms hardly moved. The valence-band top and the gap of 1.85 eV are HSE06's by our DFT code for the crystal's own cell, whose atoms were relaxed likewise, but on a k-mesh and with its symmetry kept. That hardly changed the gap.", "At each structure's end our DFT code searched for a lower electronic state, with the net spin free. The atoms were held in that search, so it can miss a state that is lower only once they have moved. At a charge of −1 the state that counts is that search's, with three unpaired electrons, and lies 0.08 eV below the state with one unpaired electron from which the search began, which is part of its gain on relaxing.", "With r²SCAN, VASP also relaxed the states that are stable or nearly so in a larger supercell, of 96 atoms whose images lie 13.9 Å apart, and corrected them likewise. That changed their energies by +0.07 eV at +2, +0.11 eV at +1 and +0.09 eV at 0. In that cell they and the perfect crystal were last relaxed with four k-points in place of one, which by itself changed their energies by up to 0.08 eV. One more state was run in that cell, but at a charge of −1, a carrier that was held in the first cell didn't stay localised there by our test, which can be too strict, so its energy is less sure. HSE06 wasn't run in that cell, and its energies at those charges are given the same changes. Any other charge takes the change of the nearest one that was repeated.", "As the Fermi level rises through the gap, the defect's charge goes from +2 to +1, then 0. (+2/+1) lies 0.27 eV above the valence-band top and 1.58 eV below the conduction-band bottom. (+1/0) lies 0.83 eV above the valence-band top and 1.02 eV below the conduction-band bottom. No negative state was found to be stable in the gap (though the crossing (0/−1) lies only 0.18 eV inside the conduction band).", "Counting from the valence-band top, the study from r²SCAN's energies, in the same gap, has (+2/+1) at 0.34 eV; (+1/0) at 0.85 eV.", "At a charge of +2, it has 4 As at 2.47 Å, where Ga had 4 As at 2.46 Å. At a charge of +1, with one unpaired electron and 74% of the atoms' spin on one Ta, it has 4 As at 2.50 Å, where Ga had 4 As at 2.46 Å. At a charge of 0, with two unpaired electrons and 71% of the atoms' spin on one Ta, it has 4 As at 2.52 Å, where Ga had 4 As at 2.46 Å.", "The defect's own relaxation in HSE06 gained 0.00 eV at +2, 0.00 eV at +1, 0.00 eV at 0, 0.09 eV at −1, 0.00 eV at −2, 0.02 eV at −3 and 0.01 eV at −4.", "At a charge of +1 the defect can capture an electron from the conduction-band bottom, which frees 1.02 eV. The atoms then move, by 1.5 amu^½ Å in mass-weighted distance, and give 0.13 eV to phonons, so the emission peaks at 0.89 eV. Of that relaxation, 0.04 eV is the correction for the cell's size, mostly for the ions' polarisation beyond it. The motion and its forces are only those within the cell. By the forces that set off that motion, the phonons' mean energy is 34 meV, and so the Huang–Rhys factor is 3.8. That makes the band 0.15 eV wide at half its height in the cold, and 0.20 eV at 300 K. The two states' parabolas cross 1.6 eV up, which is the classical barrier to capture without light. Any error in HSE06's gap passes into these energies. Stiff modes rule the phonons' mean energy, so the Huang–Rhys factor is a lower bound. This isn't the light of a transition within Ta's own d or f shells, which wasn't calculated. This hybrid's light, as it's calculated here, wasn't checked against measurement.", "Where Ta has a partly filled d or f shell, its levels are less sure, since its starting structures and spins come from semilocal functionals, and a hybrid too can misplace such a shell. That near the valence-band top, and at so high a charge, (+2/+1) may not lie in the gap at all, given the error of the correction for the cell's size."], "on DD-RSH-CAM": ["Our DFT code then relaxed the perfect cell and nine of the defect's structures in DD-RSH-CAM, on the same lattice. The perfect cell's atoms moved by up to 0.01 Å, which gained 0.01 eV, and the defect's structures were given the same moves beforehand. The valence-band top and the gap of 2.01 eV are DD-RSH-CAM's by our DFT code for the crystal's own cell, whose atoms were relaxed likewise, but on a k-mesh and with its symmetry kept. That narrowed the gap by 0.01 eV. DD-RSH-CAM's share of exact exchange falls from 100% at short range to 10% at long range, which is the inverse of the crystal's electronic permittivity, and is half way between at 0.4 Å.", "At each structure's end our DFT code searched for a lower electronic state, with the net spin free. The atoms were held in that search, so it can miss a state that is lower only once they have moved. At a charge of −1 the state that counts is that search's, with three unpaired electrons, and lies 0.09 eV below the state with one unpaired electron from which the search began, which is part of its gain on relaxing.", "With r²SCAN, VASP also relaxed the states that are stable or nearly so in a larger supercell, of 96 atoms whose images lie 13.9 Å apart, and corrected them likewise. That changed their energies by +0.07 eV at +2, +0.11 eV at +1 and +0.09 eV at 0. In that cell they and the perfect crystal were last relaxed with four k-points in place of one, which by itself changed their energies by up to 0.08 eV. One more state was run in that cell, but at a charge of −1, a carrier that was held in the first cell didn't stay localised there by our test, which can be too strict, so its energy is less sure. DD-RSH-CAM wasn't run in that cell, and its energies at those charges are given the same changes. Any other charge takes the change of the nearest one that was repeated.", "As the Fermi level rises through the gap, the defect's charge goes from +2 to +1, then 0. (+2/+1) lies 0.30 eV above the valence-band top and 1.71 eV below the conduction-band bottom. (+1/0) lies 0.82 eV above the valence-band top and 1.19 eV below the conduction-band bottom. No negative state was found to be stable in the gap (though the crossing (0/−1) lies only 0.05 eV inside the conduction band).", "Counting from the valence-band top, the study from r²SCAN's energies, in HSE06's gap of 1.8 eV, has (+2/+1) at 0.34 eV; (+1/0) at 0.85 eV. That puts (+2/+1) 1.51 eV and (+1/0) 1.00 eV below HSE06's conduction-band bottom.", "At a charge of +2, it has 4 As at 2.47 Å, where Ga had 4 As at 2.46 Å. At a charge of +1, with one unpaired electron and 75% of the atoms' spin on one Ta, it has 4 As at 2.49 Å, where Ga had 4 As at 2.46 Å. At a charge of 0, with two unpaired electrons and 71% of the atoms' spin on one Ta, it has 4 As at 2.52 Å, where Ga had 4 As at 2.46 Å.", "The defect's own relaxation in DD-RSH-CAM gained 0.01 eV at +2, 0.01 eV at +1, 0.01 eV at 0, 0.10 eV at −1, 0.02 eV at −2, 0.03 eV at −3 and 0.03 eV at −4.", "At a charge of +1 the defect can capture an electron from the conduction-band bottom, which frees 1.19 eV. The atoms then move, by 1.6 amu^½ Å in mass-weighted distance, and give 0.13 eV to phonons, so the emission peaks at 1.05 eV. Of that relaxation, 0.04 eV is the correction for the cell's size, mostly for the ions' polarisation beyond it. The motion and its forces are only those within the cell. By the forces that set off that motion, the phonons' mean energy is 33 meV, and so the Huang–Rhys factor is 4.0. That makes the band 0.16 eV wide at half its height in the cold, and 0.21 eV at 300 K. The two states' parabolas cross 2.1 eV up, which is the classical barrier to capture without light. Any error in DD-RSH-CAM's gap passes into these energies. Stiff modes rule the phonons' mean energy, so the Huang–Rhys factor is a lower bound. This isn't the light of a transition within Ta's own d or f shells, which wasn't calculated. This hybrid's light, as it's calculated here, wasn't checked against measurement.", "Where Ta has a partly filled d or f shell, its levels are less sure, since its starting structures and spins come from semilocal functionals, and a hybrid too can misplace such a shell."]}, "run_times": ["HSE06 single point, with a search for lower states, in our DFT code, 2 runs (48 atoms): 100 to 126 s each on 8 vCPUs (AMD EPYC).", "HSE06 relaxation, with a search for lower states, in our DFT code, 10 runs (48 atoms): 65 to 1,356 s each on 8 vCPUs (AMD EPYC, Intel Xeon).", "HSE06 band edges of the host in our DFT code (4 atoms): 5 s on 16 vCPUs (AMD EPYC).", "HSE06 relaxation of the host's own cell in our DFT code (4 atoms): 9 s on 8 vCPUs (AMD EPYC).", "HSE06 band edges of the host in our DFT code (4 atoms): 15 s on 8 vCPUs (Intel Xeon).", "DD-RSH-CAM single point, with a search for lower states, in our DFT code, 2 runs (48 atoms): 183 to 241 s each on 8 vCPUs (AMD EPYC).", "DD-RSH-CAM relaxation, with a search for lower states, in our DFT code, 10 runs (48 atoms): 120 to 1,579 s each on 8 vCPUs (AMD EPYC, Intel Xeon).", "DD-RSH-CAM band edges of the host in our DFT code (4 atoms): 6 s on 16 vCPUs (AMD EPYC).", "DD-RSH-CAM relaxation of the host's own cell in our DFT code (4 atoms): 11 s on 8 vCPUs (AMD EPYC).", "DD-RSH-CAM band edges of the host in our DFT code (4 atoms): 22 s on 8 vCPUs (Intel Xeon).", "HSE06 single point of a reference in our DFT code, 2 runs (1 to 4 atoms): 13 to 23 s each on 8 vCPUs (AMD EPYC).", "r²SCAN single point, with a search for lower states, in our DFT code, 4 runs (48 atoms): 27 to 91 s each on 8 vCPUs (AMD EPYC, Intel Xeon).", "r²SCAN single point of a reference in our DFT code, 2 runs (1 to 4 atoms): 4 s each on 8 vCPUs (AMD EPYC).", "G₀W₀ of the host in our DFT code (4 atoms): 7 s on 16 vCPUs (AMD EPYC).", "G₀W₀ of a doped supercell in our DFT code (48 atoms): 60 s on 16 vCPUs (AMD EPYC)."]}